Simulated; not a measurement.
{"series": "Hf0.5Zr0.5O2 with 2 X on cation sites and 2 anion vacancies, in a cell of 32 formula units, stress-free", "what_changes": "the element X", "about": "These values are gathered from the members' own records, and the series may have further members that aren't given here. A pair of members is compared in the methods that have both. The methods disagree on it if two put it in opposite orders, each by more than any stated margin, and it's otherwise too close to tell if one is within that margin. Signs are counted likewise. A percentage is null where the mean size is within the margin. Agreement between methods doesn't show that they're right.", "quantities": [{"quantity": "the monoclinic (P2₁/c) phase's energy over the polar phase's, in meV per formula unit"}, {"quantity": "the tetragonal (P4₂/nmc) phase's energy over the polar phase's, in meV per formula unit"}, {"quantity": "the polar phase's gap, in eV", "methods_and_checks": ["DFT, from structures that the learned potential PET-MAD proposed. Each semilocal functional has its own relaxations, and any other method is a single point on those of r²SCAN+rVV10. The gap counts a defect's level. The nearest checks against measurements follow. The HSE06 gap, against a film of Hf0.5Zr0.5O2: 6% too high on 1 value (mark 10%). This met our marks."], "agreement": {"margin": 0.03, "all methods": {"on_each_pair's_order": {"agree": 48, "disagree": 4, "too_close_to_tell": 3}}, "r²SCAN against r²SCAN+rVV10": {"on_each_pair's_order": {"agree": 53, "disagree": 0, "too_close_to_tell": 2}, "mean_difference": 0.0509, "mean_absolute_difference_as_percent_of_the_mean_size": 1.5}, "PBEsol against r²SCAN+rVV10": {"on_each_pair's_order": {"agree": 51, "disagree": 1, "too_close_to_tell": 3}, "mean_difference": -0.656, "mean_absolute_difference_as_percent_of_the_mean_size": 19.0}, "LDA against r²SCAN+rVV10": {"on_each_pair's_order": {"agree": 51, "disagree": 1, "too_close_to_tell": 3}, "mean_difference": -0.755, "mean_absolute_difference_as_percent_of_the_mean_size": 21.9}, "HSE06 against r²SCAN+rVV10": {"on_each_pair's_order": {"agree": 49, "disagree": 3, "too_close_to_tell": 3}, "mean_difference": 1.33, "mean_absolute_difference_as_percent_of_the_mean_size": 38.6}}}, {"quantity": "the barrier to uniform reversal by the tetragonal structure, in meV per formula unit"}, {"quantity": "the barrier to uniform reversal across the cation planes, in meV per formula unit"}, {"quantity": "the barrier on the lowest free path found, in meV per formula unit"}, {"quantity": "the polarisation that reverses by the tetragonal structure, in μC/cm²", "methods_and_checks": ["DFT, from structures that the learned potential PET-MAD proposed. Each semilocal functional has its own relaxations, and any other method is a single point on those of r²SCAN+rVV10. The nearest checks against measurements follow, for r²SCAN+rVV10. The polarisation by the tetragonal route, against spontaneous ones inferred from Y-doped HfO2 films: 12% off on 3 values (mark 20%). This met our marks. That polarisation, against √3 times the remanent one of (111) HfO2 films with Ce, Y or Zr: 2.1 times as large on 5 values (mark 20%); the changes are 46% off; 2 of 2 go the right way. This missed our marks. A remanent value counts only the part of a film that is polar and switches."], "agreement": {"margin": 0.3, "all methods": {"on_each_pair's_order": {"agree": 9, "disagree": 0}}, "r²SCAN against r²SCAN+rVV10": {"on_each_pair's_order": {"agree": 9, "disagree": 0}, "mean_difference": -1.37, "mean_absolute_difference_as_percent_of_the_mean_size": 3.0}, "PBEsol against r²SCAN+rVV10": {"on_each_pair's_order": {"agree": 10, "disagree": 0, "too_close_to_tell": 11}, "mean_difference": 0.814, "mean_absolute_difference_as_percent_of_the_mean_size": 1.8}, "LDA against r²SCAN+rVV10": {"on_each_pair's_order": {"agree": 7, "disagree": 0, "too_close_to_tell": 3}, "mean_difference": 2.24, "mean_absolute_difference_as_percent_of_the_mean_size": 5.0}}}, {"quantity": "the polarisation that reverses across the cation planes, in μC/cm²", "methods_and_checks": ["DFT, from structures that the learned potential PET-MAD proposed. Each semilocal functional has its own relaxations, and any other method is a single point on those of r²SCAN+rVV10. The nearest checks against measurements follow, for r²SCAN+rVV10. The polarisation by the tetragonal route, against spontaneous ones inferred from Y-doped HfO2 films: 12% off on 3 values (mark 20%). This met our marks. That polarisation, against √3 times the remanent one of (111) HfO2 films with Ce, Y or Zr: 2.1 times as large on 5 values (mark 20%); the changes are 46% off; 2 of 2 go the right way. This missed our marks. A remanent value counts only the part of a film that is polar and switches."], "agreement": {"margin": 0.3, "all methods": {"on_each_pair's_order": {"agree": 47, "disagree": 0, "too_close_to_tell": 8}}, "r²SCAN against r²SCAN+rVV10": {"on_each_pair's_order": {"agree": 49, "disagree": 0}, "mean_difference": 0.982, "mean_absolute_difference_as_percent_of_the_mean_size": 1.5}, "PBEsol against r²SCAN+rVV10": {"on_each_pair's_order": {"agree": 42, "disagree": 0, "too_close_to_tell": 3}, "mean_difference": -0.12, "mean_absolute_difference_as_percent_of_the_mean_size": 0.5}, "LDA against r²SCAN+rVV10": {"on_each_pair's_order": {"agree": 33, "disagree": 0, "too_close_to_tell": 3}, "mean_difference": 0.0778, "mean_absolute_difference_as_percent_of_the_mean_size": 0.3}}}]}